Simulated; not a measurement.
{"reaction": "TeMe(iPr) → TeMe + iPr", "what": "Loss of iPr from isopropyl(methyl)tellurium as a radical, in the gas", "ligands": {"Me": "methyl", "iPr": "isopropyl"}, "about": "Each species is calculated as one uncharged molecule in vacuum, in its lowest form found, whatever its form in a real solid, liquid or vapour. Molecules are chosen to fill series, and some have never been made.", "series": ["Loss of iPr from MMe(iPr) as a radical, in the gas", "Loss of X from TeMeX as a radical, in the gas", "Loss of iPr from Te(iPr)Z as a radical, in the gas"], "method": {"program": "The DFT code, in Gaussian basis sets, with all electrons and scalar relativity (X2C).", "structures": "Shapes, conformers and spins were searched with the learned potential OrbMol-v2. The lowest few of each spin were then relaxed in PBE0-D3(BJ), which also gave the harmonic vibrations. That used x2c-TZVPPall on C and H, and the energies' basis on other atoms.", "energies": "Single points on those structures, each with a search for lower electronic states, in x2c-TZVPPall (quadruple zeta from K on) with added diffuse functions, and with no counterpoise correction. Open shells are unrestricted, and so is a singlet where that lowers it. Each species has the spin that is lowest in ωB97M-V, which is the main method. ωB97M(2) is a double hybrid.", "CCSD(T)": "On restricted Hartree–Fock orbitals, in x2c-TZVPPall, plus MP2's change on going to x2c-QZVPPall with added diffuse functions. Hf to Hg instead have cc-pwCVTZ-PP and cc-pwCVQZ-PP, with core potentials. The valence is correlated, with any shells just under it, and the rest is frozen. It isn't extrapolated to a complete basis.", "thermal_terms": "An ideal gas at 1 bar, of rigid rotors with PBE0-D3(BJ)'s unscaled harmonic vibrations. The entropy of modes under about 100 cm⁻¹ is damped by Grimme's formula. Only one conformer counts, so entropies and free energies of floppy molecules are rough. All the methods share these terms, and the spin–orbit shift.", "charges_and_bond_orders": "Intrinsic charges and spin populations come from the DFT code's own form of intrinsic atomic orbitals, and bond orders are Wiberg–Mayer indices in similar orbitals.", "spin_orbit_coupling": "Its shift is that of self-consistent two-component PBE0, in a triple-zeta basis with spin–orbit core potentials on heavy atoms. A light degenerate radical has its first-order lowering instead, and a free F, Cl or Br atom has its hydride's shift plus that lowering (an atom's from the DFT code's built-in PBE atom)."}, "check_against_measurements": "On 36 measured main-group bond enthalpies (nearly all to H, halogens or alkyls, and none of them to Ga or In), ωB97M-V is off by a mean of 10 kJ/mol (3.1%), and passes the marks that were set beforehand. Its changes between like molecules are 18% off, and 40 of the 40 clear ones have the right sign. The other methods' mean errors are PBE0-D3(BJ) 4.7% on 39, r²SCAN-D4 5.4% on 39, ωB97M(2) 3.3%, CCSD(T) 3.3% on 38. Cases that the two ωB97M functionals were probably fitted to don't count for those.", "check_of_the_search": "Of 139 random reactions that were searched again, with 2.5 times the effort and other random starts, 0 of 263 species and 2 of 32 saddles came out over 4 kJ/mol lower. The largest fall in a barrier was 41 kJ/mol (13%). The reaction enthalpies moved by a mean of 0.1 kJ/mol (0.04%). That leaves out 1 whose repeat hadn't ended.", "doubts": ["TeMe has a degenerate ground state, whose spin–orbit lowering (about 22 kJ/mol to first order) is treated only roughly, and may be missed in part or wholly. Every method shares that error."], "products_less_reactants": {"enthalpy_at_298_K_kJ_per_mol": {"ωB97M-V": 197.7, "PBE0-D3(BJ)": 195.1, "r²SCAN-D4": 179.3, "ωB97M(2)": 211.6, "CCSD(T)": 210.1}, "agreement": "The 5 values agree on its sign. They span 32 kJ/mol, or 16% of ωB97M-V's.", "its_parts_kJ_per_mol": {"ωB97M-V electronic energy": 236.8, "spin–orbit shift": -23.4, "PBE0-D3(BJ) zero-point energy": -19.5, "heating to 298 K": 3.7}, "PBE0-D3(BJ)_entropy_at_298_K_J_per_mol_K": 172, "ωB97M-V_Gibbs_energy_at_1_bar_kJ_per_mol": {"298 K": 146, "500 K": 111, "700 K": 76}, "D3(BJ)_dispersion's_part_of_PBE0's_value_kJ_per_mol": 13.8}, "the_broken_bond_in_PBE0-D3(BJ)": {"ligand": "iPr", "distances_Å": {"Te–C": 2.165}, "bond_order": 0.94, "relaxed_force_constant_N_per_m": 193, "ligand's_intrinsic_charge_e": -0.1, "ligand's_Bader_charge_e": -0.17, "electronic_energy_to_part_the_unrelaxed_fragments_kJ_per_mol": 261, "their_relaxation_afterwards_kJ_per_mol": {"the rest": 0, "the ligand": -28}}, "ceilings_on_the_rate": {"method": "A rough ceiling, as no path was searched: the equilibrium constant, times the rate at which the two products would rejoin if every collision of hard spheres 5 Å across did so, and at most kT/h. A barrier to rejoining, a change of spin or the need to line up makes the real rate lower, perhaps by powers of ten. It's the forward rate alone, in the high-pressure limit, so a small molecule at a reactor's pressure can be far slower, and a surface far faster. The rates aren't checked against measurements, and an error of 10 kJ/mol changes one 8-fold at 300 °C. The methods share their entropies, whose error can be tenfold too, and isn't in the spread.", "200 °C": {"log10_of_the_rate_per_s": {"ωB97M-V": -2.9, "PBE0-D3(BJ)": -2.7, "r²SCAN-D4": -0.9, "ωB97M(2)": -4.5, "CCSD(T)": -4.3}, "spread_across_methods_in_powers_of_ten": 3.6, "in_ωB97M-V": {"set_by": "the products' parting", "ΔH_kJ_per_mol": 197, "log10_of_the_prefactor_of_exp(−ΔH/RT)_per_s": 18.8}}, "300 °C": {"log10_of_the_rate_per_s": {"ωB97M-V": 0.9, "PBE0-D3(BJ)": 1.1, "r²SCAN-D4": 2.5, "ωB97M(2)": -0.4, "CCSD(T)": -0.3}, "spread_across_methods_in_powers_of_ten": 2.9, "in_ωB97M-V": {"set_by": "the products' parting", "ΔH_kJ_per_mol": 196, "log10_of_the_prefactor_of_exp(−ΔH/RT)_per_s": 18.8}}, "400 °C": {"log10_of_the_rate_per_s": {"ωB97M-V": 3.5, "PBE0-D3(BJ)": 3.7, "r²SCAN-D4": 4.9, "ωB97M(2)": 2.4, "CCSD(T)": 2.5}, "spread_across_methods_in_powers_of_ten": 2.5, "in_ωB97M-V": {"set_by": "the products' parting", "ΔH_kJ_per_mol": 196, "log10_of_the_prefactor_of_exp(−ΔH/RT)_per_s": 18.7}}}, "species": [{"species": "TeMe(iPr)", "name": "isopropyl(methyl)tellurium", "formula": "C4H10Te", "spin": "singlet", "starts_relaxed": {"by the learned potential": 24, "by DFT, until clearly higher": 2}, "in_PBE0-D3(BJ)": {"bonds_to_the_centre": [{"ligand": "Me", "count": 1, "distances_Å": {"Te–C": 2.137}, "bond_order": 1.0, "relaxed_force_constant_N_per_m": 222, "ligand's_intrinsic_charge_e": -0.14}, {"ligand": "iPr", "count": 1, "distances_Å": {"Te–C": 2.165}, "bond_order": 0.94, "relaxed_force_constant_N_per_m": 193, "ligand's_intrinsic_charge_e": -0.1}], "angles_degrees": {"C–Te–C": [95]}, "centre's_charge_e": {"intrinsic": 0.24, "Bader": 0.38}, "dipole_moment_D": 1.54, "highest_filled_level_eV": -5.63, "orbital_gap_eV": 5.11, "zero_point_energy_kJ_per_mol": 341.6, "entropy_at_298_K_J_per_mol_K": 377, "strongest_harmonic_infrared_bands_[cm⁻¹,km/mol]": [[1178, 28], [1225, 34], [3031, 72], [3103, 37], [3128, 35]], "atoms_Å": "Te 0.000 0.000 0.000; C 2.137 -0.008 0.000; H 2.523 0.963 -0.297; H 2.497 -0.281 0.990; H 2.454 -0.762 -0.718; C 0.474 2.606 1.550; C -0.199 1.264 1.746; C -1.675 1.399 2.065; H 0.384 3.207 2.462; H 1.536 2.505 1.326; H 0.007 3.159 0.732; H 0.300 0.706 2.542; H -1.809 2.002 2.968; H -2.208 1.902 1.254; H -2.148 0.430 2.234"}}, {"species": "TeMe", "name": "methyltellurium", "formula": "CH3Te", "spin": "doublet", "⟨S²⟩_in_ωB97M-V": 0.753, "starts_relaxed": {"by the learned potential": 16, "by DFT, until clearly higher": 3}, "in_PBE0-D3(BJ)": {"bonds_to_the_centre": [{"ligand": "Me", "count": 1, "distances_Å": {"Te–C": 2.135}, "bond_order": 1.03, "relaxed_force_constant_N_per_m": 219, "ligand's_intrinsic_charge_e": -0.12}], "centre's_charge_e": {"intrinsic": 0.12, "Bader": 0.19}, "centre's_intrinsic_spin_population": 1.0, "dipole_moment_D": 1.29, "highest_filled_level_eV": -5.91, "orbital_gap_eV": 2.19, "zero_point_energy_kJ_per_mol": 91.1, "entropy_at_298_K_J_per_mol_K": 263, "strongest_harmonic_infrared_bands_[cm⁻¹,km/mol]": [[441, 16], [544, 4], [1250, 7], [1456, 10], [3070, 5]], "atoms_Å": "Te 0.000 0.000 0.000; C -0.967 1.304 1.387; H -1.546 2.053 0.854; H -0.231 1.764 2.041; H -1.639 0.683 1.980"}}, {"species": "iPr", "name": "isopropyl radical", "formula": "C3H7", "smiles": "C[CH]C", "spin": "doublet", "⟨S²⟩_in_ωB97M-V": 0.754}], "run_times": ["search over shapes, conformers and spins, with the learned potential OrbMol-v2, 3 runs (5 to 15 atoms): 12 to 60 s each on 4 vCPUs (AMD EPYC, Intel Xeon).", "PBE0-D3(BJ) relaxations and vibrations, in the DFT code (15 atoms): 281 s on 8 vCPUs (Intel Xeon).", "single points in four functionals, with PBE0's charges and bond orders, in the DFT code (15 atoms): 137 s on 8 vCPUs (Intel Xeon).", "PBE0-D3(BJ) relaxations and vibrations, in the DFT code, 2 runs (5 to 10 atoms): 15 to 118 s each on 4 vCPUs (AMD EPYC).", "single points in four functionals, with PBE0's charges and bond orders, in the DFT code, 2 runs (5 to 10 atoms): 28 to 47 s each on 4 vCPUs (AMD EPYC).", "PBE0 single points without and with spin–orbit coupling, in the DFT code, 3 runs (5 to 15 atoms): 13 to 15 s each on 4 vCPUs (AMD EPYC).", "CCSD(T) in a triple-zeta basis, and MP2 in a quadruple-zeta one, in the DFT code (15 atoms): 91 s on 16 vCPUs (AMD EPYC).", "CCSD(T) in a triple-zeta basis, and MP2 in a quadruple-zeta one, in the DFT code, 2 runs (5 to 10 atoms): 24 to 40 s each on 8 vCPUs (AMD EPYC).", "PBE0-D3(BJ) single points of the two unrelaxed fragments, in the DFT code (5 atoms): 12 s on 4 vCPUs (AMD EPYC)."]}